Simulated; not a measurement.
{"formula": "Ag2InAlSe4", "space_group": "I-4", "property": "electronic permittivity and Born charges", "method": {"name": "HSE06 perturbation theory, with the ions held, on the structure from r²SCAN+rVV10", "program": "dft", "known_error": "In our tests of HSE06 on 19 crystals without moments, the electronic permittivity was typically 2% from the measured one, and at worst 35% too low."}, "notes": ["The structure's stability wasn't tested in HSE06.", "The remaining notes are on the crystal's structure and ground state.", "r²SCAN+rVV10 puts Cu's and Ag's filled d levels too high, so such a compound's gap is typically 0.6 to 1.1 eV too narrow, and can close."], "caution": "Some of these results are doubtful; see the notes after them.", "values": {"electronic_permittivity": null, "refractive_index": null, "principal_refractive_indices": null, "birefringence": null, "reflectance_below_the_gap": null, "electronic_polarisability_Å3_per_formula_unit": null, "electronic_permittivity_tensor": null, "born_charges_e": null}, "structure": {"cell": {"a": 6.049, "c": 11.323}, "sites": [["Ag", "2a", 0, 0, 0], ["Ag", "2c", 0, 0.5, 0.25], ["In", "2b", 0, 0, 0.5], ["Al", "2d", 0, 0.5, 0.75], ["Se", "8g", 0.2292, 0.2652, 0.632]], "relaxed_in": "r²SCAN+rVV10", "starting_structure": "a calculated one from the Materials Project"}, "ground_state": {"method": "r²SCAN+rVV10", "program": "dft", "energy_above_hull_meV_per_atom": 1, "magnetic_order": "none"}, "notes_on_the_results": {"notes": ["The numbers that follow are only as calculated, and are too unsure to count as results. The response to a field didn't converge with the k-points of our usual mesh, and no finer one was run.", "Electronic permittivity ε∞, with the ions held: 6.24 in the plane of a and b and 6.05 along c, with a mean of 6.18. Well below the gap and above the vibrations, the mean gives a refractive index of 2.485, and the birefringence is 0.039, with the lower index for a field along c.", "Born charges in e, as means over directions: Ag1 +1.17, Ag2 +1.18 (principal values +0.96, +1.29 and +1.29), In +2.87, Al +2.51, Se −1.93 (principal values −2.65, −1.76 and −1.38).", "Where the gap without exact exchange is narrow or closed, as it is here, HSE06's electronic permittivity can be far off."]}, "run_times": {"this_property": ["HSE06 single point (8 atoms, 36 k-points): 64 s on 16 vCPUs (Intel Xeon).", "HSE06 DFPT permittivity and Born charges with their ground state (8 atoms, 36 k-points): 11 min on 16 vCPUs (AMD EPYC).", "Together these used 3.3 vCPU-hours."]}}